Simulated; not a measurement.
{"film": "Rh", "face": "Rh(111)", "precursor": "Rh(acac)(cod)", "co_reactants": ["B2H6"], "abbreviations": {"Hacac": "acetylacetone (enol), C5H8O2", "acac": "acetylacetonate, C5H7O2", "cod": "1,5-cyclooctadiene, C8H12"}, "about": "A calculated cycle of thermal atomic layer deposition (ALD), in growth on one face of the film itself, so it says nothing of nucleation on another material. Its values are calculated, and use a measurement only where they say so. The precursor and the process may never have been tried, and volatility wasn't calculated. * marks an adsorbed species, (g) a gas and (s) a solid. Formulas show which atoms are joined, and no multiple bonds.", "caveat": "In rev-vdW-DF2's tests of this slab with Cl, CO and an adatom, a finer k-mesh than the energies' moved an energy of adsorption by up to 0.01 eV (0.6%), a wider cell (where the site was the same) by 0.04 eV (2.1%), and more held layers by 0.06 eV (3.0%), where the percentages are of those energies' mean size. The clean slab has no moment in rev-vdW-DF2, but r²SCAN+rVV10 has a magnetic state that is 3 meV an atom lower, which isn't used.", "series": ["Thermal ALD on Rh(111) with B2H6, in which the metal's precursor changes", "Thermal ALD on Rh(111) from Rh(acac)(cod), in which the co-reactant changes", "Thermal ALD from Rh(acac)(cod) and B2H6, in which the film or its face changes"], "conditions": "Rh(acac)(cod) at 10 Pa for 2 s, then B2H6 at 100 Pa for 10 s, each followed by 5 s in vacuum. Single BH3 units are in equilibrium with larger molecules, which are taken to land as such units with no barrier.", "method": {"slab": "The slab was cut from the crystal at rev-vdW-DF2's lattice (a = 3.811 Å), and is 6.6 Å thick, with its lowest 50% of atoms held.", "dft": "Plane-wave PAW DFT in our DFT code. Each adsorbed fragment and each step was calculated alone on a slab about 11 to 14 Å wide. Learned potentials proposed poses and paths, and rev-vdW-DF2 gave the structures and the adsorbates' harmonic vibrations. r²SCAN+rVV10, optB88-vdW and RPBE are single points on those. optB88-vdW is close kin to rev-vdW-DF2, so their agreement shows little. RPBE has no dispersion, and can leave a molecule unbound on those structures, which acts as a false barrier to its landing, so its kinetics means little for bulky precursors.", "network": "The steps were listed by rule: the loss of each ligand, the scissions of small fragments, chosen transfers of H and of ligands, and the ways to volatile products. A step outside that list may be faster. A metal complex or silane that any of our cycles doses is taken only in the pose in which it lands, even where a step makes it on the face. Some have a form that is lower by 0.2 to about 2 eV, so such a step can be far too slow. A larger ligand breaks down only by the one or two routes that a rough search with the learned potential PET-MAD found easiest, and takes H in one order. That choice matters: for one Ru precursor, adding other cycles' carbon fragments cut the growth 7 to 600 times, and the precursor's own deposition thousands of times.", "rates": "Harmonic transition-state theory, on the adsorbates' own modes less a saddle's lowest, with those under 50 cm⁻¹ raised to that, and ideal gases with their full entropy. There's no tunnelling, and equivalent paths count once. Diffusion and a molecule's landing in its adsorbed state are assumed to have no barrier. An atom joins or leaves a solid, with no barrier, as a bare adatom. On a flat face a lone one usually lies well above the solid, so the last ligand may leave more easily at a real step or island. A metal atom can also do so with one of the face's O, as at a kink, and in a further run with one halogen. Either can give etching, which may or may not be real. Where DFT's layers of a compound film's own elements, or of Al or Zn, gather into islands, atoms also pass straight between those and the solids, which can speed etching as well as growth, though a step's values are a lone adatom's. Other atoms first have to leave theirs.", "simulation": "Our own mean-field rate equations, with 15 sites a nm² and nothing fitted to measurements, ran from the clean face for up to 100 cycles. Residues can go on building up for thousands, so even a growth that isn't marked as still changing may later fall, or stop. By-products never return, one with a metal, Si or B but no C or H leaves no faster than its vapour pressure in that functional allows (where it isn't also a reactant, and the calculated solids and 100 Pa of O2 can make it up; RPBE's is often many powers of ten above the others', and can give false etching), and the face keeps its structure. In a cycle, residues stay on top and block the face, and a solid that their chemical potentials favour is only noted. The precursor was also run by itself, on the steps that all its cycles on this face share, and once more with its metal's carbides, nitrides, oxides and phosphides free to grow and one atomic layer of the film within reach. Any carbon of its own can also become graphite, with no barrier, in a third such run, and in no other. In those three its own O, and its N except on a nitride, are crowded as its other fragments are. No other solid has a surface of its own, so the model can miss the growth of an oxide that ends a real window. The cycles ended sooner only where they repeated exactly, or were very slow to integrate. Any others are marked as still changing if their deposit varied by over 5% plus 0.005 atoms a nm² in the last 30, unless they swing. A swing's mean can depend on the time steps. Si or B that nothing takes up stays adsorbed, so its dose limits itself by assumption. Bare foreign adatoms that are under 1e-20 a site name no solid, unless the face also holds islands of them, or bare carbon chains.", "crowding": "A fragment's binding weakens as in DFT's layers of it, or of one with the same two or more atoms other than H, and steeply beyond the densest, which a small cell can make too sharp for a large ligand. Any other, and NH3, is raised by the layer's spreading pressure times its van der Waals footprint, and if it's volatile by at most its binding. Any attraction in DFT's layers is left out, unless single atoms gather into islands. A gas with a calculated vapour pressure counts as volatile above 1e-4 Pa, a sharp switch that can itself start or stop the growth. Only this cycle's own layers lend their curves, so another cycle on this face may crowd the same fragment differently. A molecule that may lie on top of the layer takes almost no room, so one that evaporates slowly can pile up past a layer. A metal complex's saddle is raised as its reactants are, and any other by the mean of its two sides. There are no hydrogen bonds between unlike species, so NH3 and H2O are hindered too much. In 5678 of our rev-vdW-DF2 calculations of a fragment or a saddle in a layer of another, made after this rule was chosen, the mean rise was 0.52 eV, and 0.80 eV by this rule, whose mean error was 0.50 eV (77% of the rises' mean size). 40% of those layers were of O, CO, Cl or F, and 75% on pure metals. A full layer can jam, since a step's products need their whole size in it, which can give a false lack of growth. Growth can be very sensitive to those sizes: making one residue 7% smaller cut one cycle's a hundredfold, and giving fragments that differ only in H their own sizes, in place of one, moved some onsets by over 200 K, in several functionals alike. The model also assumes that H crowds only H, that bare metal atoms crowd only each other, that a co-reactant's own O, N, halogen, Si, B, Al or Zn species crowd only each other (but for O beside a halide or oxide precursor), and that all the rest crowd each other. In DFT's layers those groups do crowd each other. The assumption stands in for a real layer's defects and for reactions on top of it, so the groups' amounts can add up to more than a real face holds. One further run has a single group. Where a layer was calculated in two cells, and its lone fragment binds more strongly in the wider one than in the narrower, that gain counts as part of the crowding here, also for the fragments that take its curve, and so isn't in the printed steps. B with one or two H or halogens and no layer of its own is assumed to be crowded as B is, since by its footprint a full layer of B could never leave."}, "checks_against_measurements": ["This model missed our pass mark against published processes (70% of each outcome right, and temperatures within 50 K, better than guessing their median and 75% in order). So did an earlier version, whose cases guided its changes. It ran at its own doses, on flat faces, and is fitted to no case, but wasn't built blind to any. Growth counted, self-limited or not, at any temperature that the paper tried, unless one foreign solid stayed favoured. The figures are rev-vdW-DF2's. Its new cases are too few for a pass. Of 6 processes that grew the metal, it grew it in 3, but all of those are just old cases with one more dose. In 6 that grew an oxide or a nitride, it grew no metal, but nothing else either. For 7 precursors, its temperatures of decomposition were a mean 219 K from the published ones (42% of the absolute temperature; +162 K with its sign), or 120 K (23%; +40 K) if their carbon can become graphite, against 85 K for guessing their median. Many of the published ones are only upper bounds, and one is disputed. On the old cases, which are no test of the changes, it grew the metal in 19 of the 24 that did (RPBE in 4, and rev-vdW-DF2 in 2 if every adsorbate crowds every other), and wrongly in 3 of the 11 that didn't. It was off by 78 K (16%; +58 K) in 18 lowest reported temperatures of growth, against 47 K for guessing, and by 267 K (50%; +255 K) in 8 of decomposition, or 126 K (24%; +37 K) with graphite, against 86 K. Temperatures outside 50 to 650 °C count as those ends, and without graphite 9 of the 15 precursors didn't decompose below 650 °C. Most of the processes that grew the metal burn the ligands of Ru, Rh or Ir, and none confirms the model's growth from a chloride, or of a silicide or an aluminide.", "Against the tabulated enthalpies of 26 whole reactions of 12 precursors (halides, carbonyls and RuO₄), for each molecule of precursor, the mean absolute error was 1.57 eV (47% of the mean size) in rev-vdW-DF2, 1.59 (47%) in r²SCAN+rVV10, 1.94 (57%) in optB88-vdW and 1.76 (52%) in RPBE. Every one was too far uphill in every method, so the methods' spread doesn't show this error. VASP repeated three of them in all but RPBE, and was a further 0.05 to 0.36 eV uphill (2% to 13% of the error). In rev-vdW-DF2, 93 differences between them of over 0.3 eV (5.1 on average) were 15% off, and 95% had the right sign. So rev-vdW-DF2 missed our pass mark (0.5 eV and 15%). For 3 that burn two precursors' ligands, the mean absolute error was 5.53 eV (8.9% of the mean size) in rev-vdW-DF2, 4.46 (7.1%) in r²SCAN+rVV10, 5.67 (9.1%) in optB88-vdW and 4.88 (7.8%) in RPBE. So rev-vdW-DF2 missed our pass mark (the same).", "Against 15 barriers of small molecules on Ru, Rh, Ir and NiAl, derived from measurements (three are those of functionals that match molecular beams, one of them RPBE), the mean absolute error was 0.41 eV (46% of the mean size) in rev-vdW-DF2, 0.50 (55%) in r²SCAN+rVV10, 0.35 (39%) in optB88-vdW and 0.16 (18%) in RPBE. On average rev-vdW-DF2 put the 7 from the gas 0.56 eV (77%) too low, the 5 splittings on the surface 0.29 eV (31%) too low and the 3 recombinations 0.28 eV (22%) too high. In rev-vdW-DF2, 29 differences between them of over 0.2 eV (0.87 on average) were 58% off, and 86% had the right sign. So rev-vdW-DF2 missed our pass mark (0.2 eV and 25%, with differences under 50% off and 85% right in sign). RPBE met it. Trends between faces are barely tested. No measured case had a halogen, a precursor or a large ligand, or was on Mo or a silicide.", "Against 9 binding energies of H, O and small molecules on Ru, Rh and Ir, derived from measurements, the mean absolute error was 0.33 eV (29% of the mean size) in rev-vdW-DF2, 0.49 (43%) in r²SCAN+rVV10, 0.33 (29%) in optB88-vdW and 0.29 (25%) in RPBE. In rev-vdW-DF2, all of them were too strong. RPBE's error is mostly that of NH₃ and two alkanes, which it binds too weakly or not at all. In rev-vdW-DF2, 7 differences between them of over 0.2 eV (0.61 on average) were 25% off, and 100% had the right sign. So rev-vdW-DF2 missed our pass mark (0.2 eV and 25%, with differences under 50% off and 85% right in sign). Trends between faces are barely tested. No measured case had a halogen, a precursor or a large ligand, or was on Mo or a compound."], "this_network": {"fragments": 90, "steps": {"with a saddle": 116, "with no saddle on their lowest proposed path": 1, "with an estimated top": 3}, "layers": 14}, "how_steps_are_given": "Each functional's list is the reaction energy and the barrier (electronic, in eV), and log10 of the rate constant per second at 200, 300 and 400 °C. All are for the bare face, and count from reactants that lie apart, so crowding changes them. A rate is the constant times each reactant's coverage, and a landing's is for one site at its dose's pressure. The bonds and the prefactor are rev-vdW-DF2's, and the prefactor goes with the electronic barrier at 300 °C. The lists of fastest steps rank only scissions, chosen transfers and desorption, and not additions or most other reverse steps, which may be faster.", "cycle": {"simulation": "rev-vdW-DF2's at 400 °C", "outcome": "no growth of Rh, with solid B favoured", "route": "A closed route for one unit of film, which doesn't run at any useful rate. It's pieced together from the commonest steps in any of that simulation's cycles, with a preference for taking up a co-reactant and for ordinary by-products. On balance this route takes up no B2H6.", "net": {"reaction": "Rh(acac)(cod)(g) → Rh(s) + CH2CO(g) + 5 C2H2(g) + CO(g) + 7/2 H2(g)", "electronic energy, and free energy at 200, 300 and 400 °C with each gas at 1 bar, in eV": {"rev-vdW-DF2": [15.59, 7.02, 5.53, 4.02], "r²SCAN+rVV10": [16.75, 8.18, 6.69, 5.18], "optB88-vdW": [15.23, 6.66, 5.16, 3.66], "RPBE": [13.68, 5.12, 3.62, 2.12]}, "agreement": "The functionals agree on the sign at 300 °C, where they differ by up to 3.07 eV, or 58% of its mean size.", "by_other_methods": {"about": "Enthalpy at 298 K, partly from measurement. The gases and the solid's free atoms are in each method, in Gaussians, with rev-vdW-DF2's vibrations. The atoms condense by their elements' measured enthalpies of sublimation (CRC Handbook, 2000), and a compound forms from its elements in rev-vdW-DF2. It has no spin–orbit coupling, whose lowering of a heavy atom would put deposition further downhill. No rate or simulation uses it. Against the tabulated enthalpies of 12 reductions of gaseous halides and oxides by H₂, the mean absolute error was 0.46 eV (20% of the mean size) in ωB97M-V, 0.55 (23%) in ωB97M(2) and 0.35 (15%) in CCSD(T). So ωB97M-V missed our pass mark (0.5 eV and 15%). On the 26 reactions by which the slabs' methods were checked, the mean absolute error was 0.72 eV (21% of the mean size) in ωB97M-V, 0.85 (25%) in ωB97M(2) and 0.32 (9.4%) in CCSD(T). On the 3 that burn ligands, the mean absolute error was 1.68 eV (2.7% of the mean size) in ωB97M-V, 1.68 (2.7%) in ωB97M(2) and 0.32 (2.1%) in CCSD(T) (on the 1 that gave a value). No scored case had Rh or Ir.", "enthalpy_at_25_°C_eV": {"CCSD(T)": 13.13, "ωB97M-V": 13.2, "ωB97M(2)": 13.61}}}, "doses": [{"dose": "Rh(acac)(cod)", "sum": "Rh(acac)(cod)(g) → Rh(s) + CH2CO(g) + 5 C2H2(g) + CO(g) + 7/2 H2(g)", "steps": [{"step": "Rh(acac)(cod)(g) → Rh(acac)(cod)*", "rev-vdW-DF2": [-2.69, 0.0, 3.7, 3.6, 3.6], "r²SCAN+rVV10": [-3.38, 0.0, 3.7, 3.6, 3.6], "optB88-vdW": [-2.74, 0.0, 3.7, 3.6, 3.6], "RPBE": [0.5, 0.5, -8.7, -7.8, -7.1]}, {"step": "Rh(acac)(cod)* → Rh(cod)* + acac*", "rev-vdW-DF2": [0.01, 0.35, 10.0, 10.7, 11.2], "r²SCAN+rVV10": [0.12, 0.48, 8.7, 9.6, 10.3], "optB88-vdW": [0.04, 0.36, 9.9, 10.6, 11.1], "RPBE": [-0.37, 0.08, 12.9, 13.1, 13.1], "bonds_at_the_saddle": "Rh–O 3.06 Å", "log10_prefactor": 13.8}, {"step": "Rh(cod)* → Rh(cyclo[CH2CH2CHCHCH2CHCHCH])* + H*", "rev-vdW-DF2": [0.12, 0.98, 3.3, 4.9, 6.0], "r²SCAN+rVV10": [0.09, 0.9, 4.1, 5.5, 6.6], "optB88-vdW": [0.18, 1.06, 2.4, 4.2, 5.4], "RPBE": [0.2, 1.36, -0.8, 1.5, 3.2], "bonds_at_the_saddle": "C–H 1.18 Å", "log10_prefactor": 13.5}, {"step": "Rh(cyclo[CH2CH2CHCHCH2CHCHCH])* → Rh* + cyclo[CH2CH2CHCHCH2CHCHCH]*", "note": "Its top is the highest of several saddles.", "rev-vdW-DF2": [0.19, 1.14, 1.4, 3.3, 4.5], "r²SCAN+rVV10": [-0.02, 1.01, 2.8, 4.4, 5.5], "optB88-vdW": [0.3, 1.21, 0.6, 2.6, 4.0], "RPBE": [1.02, 1.96, -7.3, -4.0, -1.6], "bonds_at_the_saddle": "Rh–C 2.02 Å", "log10_prefactor": 13.3}, {"step": "cyclo[CH2CH2CHCHCH2CHCHCH]* → cyclo[CH2CHCHCHCH2CHCHCH]* + H*", "rev-vdW-DF2": [-0.43, 0.4, 9.9, 10.5, 10.9], "r²SCAN+rVV10": [-0.5, 0.38, 10.1, 10.6, 11.0], "optB88-vdW": [-0.34, 0.5, 8.9, 9.6, 10.2], "RPBE": [-0.25, 0.55, 8.4, 9.2, 9.8], "bonds_at_the_saddle": "C–H 1.48 Å", "log10_prefactor": 14.0}, {"step": "cyclo[CH2CHCHCHCH2CHCHCH]* → cyclo[CCHCH2CHCHCHCH2CH]* + H*", "rev-vdW-DF2": [0.06, 0.55, 8.6, 9.4, 10.0], "r²SCAN+rVV10": [0.03, 0.55, 8.5, 9.3, 9.9], "optB88-vdW": [0.13, 0.62, 7.8, 8.7, 9.4], "RPBE": [0.11, 0.61, 7.9, 8.8, 9.5], "bonds_at_the_saddle": "C–H 1.62 Å", "log10_prefactor": 14.2}, {"step": "cyclo[CCHCH2CHCHCHCH2CH]* → cyclo[CCCH2CHCHCHCH2CH]* + H*", "rev-vdW-DF2": [-0.12, 0.45, 9.4, 10.1, 10.5], "r²SCAN+rVV10": [-0.14, 0.46, 9.3, 10.0, 10.4], "optB88-vdW": [-0.06, 0.51, 8.8, 9.5, 10.1], "RPBE": [-0.08, 0.5, 8.9, 9.6, 10.1], "bonds_at_the_saddle": "C–H 1.57 Å", "log10_prefactor": 14.0}, {"step": "cyclo[CCCH2CHCHCHCH2CH]* → cyclo[CCCH2CHCHCCH2CH]* + H*", "rev-vdW-DF2": [-0.08, 0.58, 8.2, 9.0, 9.6], "r²SCAN+rVV10": [-0.11, 0.59, 8.0, 8.9, 9.5], "optB88-vdW": [0.08, 0.73, 6.6, 7.7, 8.5], "RPBE": [0.13, 0.79, 6.0, 7.2, 8.1], "bonds_at_the_saddle": "C–H 1.52 Å", "log10_prefactor": 14.1}, {"step": "cyclo[CCCH2CHCHCCH2CH]* → cyclo[CCCH2CHCHCCHCH]* + H*", "rev-vdW-DF2": [-0.29, 0.53, 9.0, 9.7, 10.3], "r²SCAN+rVV10": [-0.36, 0.49, 9.4, 10.1, 10.6], "optB88-vdW": [-0.18, 0.66, 7.6, 8.6, 9.3], "RPBE": [-0.19, 0.64, 7.9, 8.8, 9.5], "bonds_at_the_saddle": "C–H 1.49 Å", "log10_prefactor": 14.4}, {"step": "cyclo[CCCH2CHCHCCHCH]* → cyclo[CCCHCHCCHCHCH]* + H*", "rev-vdW-DF2": [-0.32, 0.69, 7.0, 8.1, 8.8], "r²SCAN+rVV10": [-0.42, 0.64, 7.4, 8.4, 9.2], "optB88-vdW": [-0.28, 0.76, 6.1, 7.4, 8.3], "RPBE": [-0.28, 0.75, 6.2, 7.5, 8.3], "bonds_at_the_saddle": "C–H 1.48 Å", "log10_prefactor": 14.1}, {"step": "cyclo[CCCHCHCCHCHCH]* → CCHCHCHCCHCHC*", "rev-vdW-DF2": [-0.56, 0.98, 3.1, 4.8, 6.1], "r²SCAN+rVV10": [-0.74, 0.96, 3.2, 4.9, 6.2], "optB88-vdW": [-0.52, 1.02, 2.5, 4.4, 5.7], "RPBE": [-0.53, 1.0, 2.8, 4.6, 5.9], "bonds_at_the_saddle": "C–C 1.95 Å", "log10_prefactor": 13.4}, {"step": "acac* → CH3C(O)CHC(CH2)O* + H*", "rev-vdW-DF2": [-0.29, 0.39, 10.5, 11.1, 11.4], "r²SCAN+rVV10": [-0.41, 0.32, 11.2, 11.6, 11.9], "optB88-vdW": [-0.25, 0.46, 9.8, 10.4, 10.9], "RPBE": [-0.26, 0.43, 10.1, 10.7, 11.2], "bonds_at_the_saddle": "C–H 1.42 Å", "log10_prefactor": 14.5}, {"step": "CH3C(O)CHC(CH2)O* → CH2C(O)CHC(CH2)O* + H*", "rev-vdW-DF2": [-0.4, 0.26, 10.7, 10.9, 11.1], "r²SCAN+rVV10": [-0.52, 0.2, 11.3, 11.4, 11.6], "optB88-vdW": [-0.29, 0.39, 9.3, 9.8, 10.2], "RPBE": [-0.12, 0.52, 7.9, 8.7, 9.2], "bonds_at_the_saddle": "C–H 1.44 Å", "log10_prefactor": 13.2}, {"step": "CH2C(O)CHC(CH2)O* → CH2C(O)CHC(CH)O* + H*", "rev-vdW-DF2": [0.54, 1.13, 3.2, 5.1, 6.4], "r²SCAN+rVV10": [0.63, 1.24, 2.0, 4.1, 5.5], "optB88-vdW": [0.62, 1.2, 2.4, 4.4, 5.8], "RPBE": [0.38, 0.99, 4.7, 6.3, 7.4], "bonds_at_the_saddle": "C–H 1.58 Å", "log10_prefactor": 15.0}, {"step": "CH2C(O)CHC(CH)O* → CH2C(O)CHCO* + CH*", "rev-vdW-DF2": [-0.68, 0.52, 7.8, 8.7, 9.4], "r²SCAN+rVV10": [-0.86, 0.52, 7.8, 8.7, 9.4], "optB88-vdW": [-0.59, 0.6, 7.0, 8.1, 8.8], "RPBE": [-0.45, 0.65, 6.4, 7.6, 8.4], "bonds_at_the_saddle": "C–C 1.82 Å", "log10_prefactor": 13.3}, {"step": "CCHCHCHCCHCHC* → CHCHCHC* + CCHCHC*", "rev-vdW-DF2": [0.26, 1.37, -0.4, 2.1, 3.9], "r²SCAN+rVV10": [0.2, 1.45, -1.3, 1.3, 3.2], "optB88-vdW": [0.35, 1.34, -0.1, 2.3, 4.1], "RPBE": [0.24, 1.23, 1.1, 3.3, 4.9], "bonds_at_the_saddle": "C–C 1.98 Å", "log10_prefactor": 14.1}, {"step": "CH2C(O)CHCO* → CH2C(CH)O* + CO*", "rev-vdW-DF2": [-0.26, 0.82, 5.4, 6.9, 7.9], "r²SCAN+rVV10": [-0.28, 0.91, 4.4, 6.1, 7.3], "optB88-vdW": [-0.23, 0.81, 5.5, 7.0, 8.0], "RPBE": [-0.44, 0.6, 7.7, 8.8, 9.6], "bonds_at_the_saddle": "C–C 1.83 Å", "log10_prefactor": 14.1}, {"step": "CH2C(CH)O* → CH2C(C)O* + H*", "rev-vdW-DF2": [-0.1, 0.45, 10.3, 10.9, 11.4], "r²SCAN+rVV10": [-0.17, 0.56, 9.1, 10.0, 10.6], "optB88-vdW": [-0.02, 0.47, 10.1, 10.8, 11.3], "RPBE": [-0.04, 0.23, 12.6, 12.9, 13.1], "bonds_at_the_saddle": "C–H 1.55 Å", "log10_prefactor": 14.9}, {"step": "CH2C(C)O* → CH2CO* + C*", "rev-vdW-DF2": [-0.29, 0.55, 8.4, 9.3, 10.0], "r²SCAN+rVV10": [-0.39, 0.65, 7.3, 8.5, 9.3], "optB88-vdW": [-0.27, 0.54, 8.5, 9.4, 10.1], "RPBE": [-0.27, 0.39, 10.1, 10.8, 11.2], "bonds_at_the_saddle": "C–C 1.99 Å", "log10_prefactor": 14.2}, {"step": "CHCHCHC* → CCHCHC* + H*", "rev-vdW-DF2": [-0.25, 0.33, 10.8, 11.2, 11.5], "r²SCAN+rVV10": [-0.31, 0.3, 11.0, 11.4, 11.7], "optB88-vdW": [-0.21, 0.38, 10.2, 10.7, 11.1], "RPBE": [-0.23, 0.36, 10.4, 10.9, 11.3], "bonds_at_the_saddle": "C–H 1.57 Å", "log10_prefactor": 14.1}, {"step": "CCHCHC* → CHCHC* + C*", "times": "2", "rev-vdW-DF2": [0.54, 1.53, -2.7, 0.0, 2.0], "r²SCAN+rVV10": [0.39, 1.54, -2.8, 0.0, 1.9], "optB88-vdW": [0.56, 1.56, -3.1, -0.3, 1.7], "RPBE": [0.59, 1.58, -3.3, -0.4, 1.6], "bonds_at_the_saddle": "C–C 2.08 Å", "log10_prefactor": 13.5}, {"step": "CHCHC* → CHC* + CH*", "times": "2", "rev-vdW-DF2": [-0.07, 1.14, 2.0, 4.1, 5.5], "r²SCAN+rVV10": [-0.16, 1.19, 1.5, 3.6, 5.1], "optB88-vdW": [0.0, 1.17, 1.7, 3.8, 5.2], "RPBE": [-0.01, 1.18, 1.6, 3.7, 5.2], "bonds_at_the_saddle": "C–C 2.00 Å", "log10_prefactor": 14.1}, {"step": "CH2CO* → CH2CO(g)", "rev-vdW-DF2": [1.78, 1.78, -0.5, 2.7, 4.9], "r²SCAN+rVV10": [2.08, 2.08, -3.7, 0.0, 2.6], "optB88-vdW": [1.71, 1.71, 0.2, 3.3, 5.4], "RPBE": [0.81, 0.81, 9.8, 11.2, 12.1], "log10_prefactor": 18.3}, {"step": "CHC* + H* → C2H2*", "times": "2", "rev-vdW-DF2": [-0.27, 0.7, 6.0, 7.3, 8.3], "r²SCAN+rVV10": [-0.17, 0.75, 5.4, 6.8, 7.8], "optB88-vdW": [-0.4, 0.7, 6.0, 7.3, 8.3], "RPBE": [-0.39, 0.7, 6.0, 7.3, 8.2], "bonds_at_the_saddle": "C–H 1.61 Å", "log10_prefactor": 13.5}, {"step": "CO* → CO(g)", "rev-vdW-DF2": [2.1, 2.1, -5.7, -1.9, 0.7], "r²SCAN+rVV10": [2.3, 2.3, -7.8, -3.7, -0.8], "optB88-vdW": [2.0, 2.0, -4.6, -1.0, 1.5], "RPBE": [1.58, 1.58, -0.2, 2.7, 4.6], "log10_prefactor": 16.6}, {"step": "C* + H* → CH*", "times": "3", "rev-vdW-DF2": [-0.28, 0.74, 5.5, 6.9, 7.8], "r²SCAN+rVV10": [-0.17, 0.82, 4.7, 6.2, 7.3], "optB88-vdW": [-0.35, 0.74, 5.5, 6.9, 7.9], "RPBE": [-0.37, 0.73, 5.6, 7.0, 8.0], "bonds_at_the_saddle": "C–H 1.61 Å", "log10_prefactor": 13.4}, {"step": "2 CH* → C2H2*", "times": "3", "rev-vdW-DF2": [0.46, 1.14, 0.6, 2.8, 4.3], "r²SCAN+rVV10": [0.57, 1.21, -0.1, 2.1, 3.7], "optB88-vdW": [0.4, 1.13, 0.7, 2.9, 4.4], "RPBE": [0.4, 1.13, 0.8, 2.9, 4.4], "bonds_at_the_saddle": "C–C 2.31 Å", "log10_prefactor": 12.8}, {"step": "C2H2* → C2H2(g)", "times": "5", "rev-vdW-DF2": [2.86, 2.86, -13.0, -7.8, -4.2], "r²SCAN+rVV10": [3.15, 3.15, -16.1, -10.4, -6.4], "optB88-vdW": [2.71, 2.71, -11.5, -6.6, -3.1], "RPBE": [2.1, 2.1, -5.0, -1.2, 1.5], "log10_prefactor": 17.3}, {"step": "2 H* → H2*, with no saddle by assumption", "times": "7/2", "note": "Many starts of H2* fell apart as they relaxed on the learned potential PET-MAD, so the simulation lets it split and rejoin with no saddle, beside any path that has one. DFT didn't test that.", "reaction_energy_eV": {"rev-vdW-DF2": 0.57, "r²SCAN+rVV10": 0.62, "optB88-vdW": 0.53, "RPBE": 0.53}}, {"step": "H2* → H2(g)", "times": "7/2", "rev-vdW-DF2": [0.47, 0.47, 9.4, 10.2, 10.7], "r²SCAN+rVV10": [0.65, 0.65, 7.4, 8.6, 9.3], "optB88-vdW": [0.39, 0.39, 10.3, 10.9, 11.3], "RPBE": [0.22, 0.22, 12.0, 12.3, 12.6], "log10_prefactor": 14.3}, {"step": "Rh* → Rh(s)", "reaction_energy_eV": {"rev-vdW-DF2": -1.55, "r²SCAN+rVV10": -1.62, "optB88-vdW": -1.47, "RPBE": -1.36}}]}]}, "competing_reactions": {"fastest_steps_of_each_reactant_and_ligand": {"Rh(acac)(cod)*": [{"step": "Rh(acac)(cod)* → Rh(cod)* + acac*", "values": "as above"}, {"step": "Rh(acac)(cod)* → Rh(CH3C(O)CHC(CH2)O)(cod)* + H*", "rev-vdW-DF2": [-0.3, 0.44, 9.5, 10.1, 10.5], "r²SCAN+rVV10": [-0.43, 0.38, 10.1, 10.6, 11.0], "optB88-vdW": [-0.22, 0.55, 8.4, 9.2, 9.8], "RPBE": [-0.17, 0.55, 8.3, 9.1, 9.7], "bonds_at_the_saddle": "C–H 1.40 Å", "log10_prefactor": 14.0}, {"step": "Rh(acac)(cod)* → Rh(cyclo[CH2CH2CHCHCH2CHCHCH])(acac)* + H*", "rev-vdW-DF2": [-0.28, 0.74, 6.5, 7.6, 8.4], "r²SCAN+rVV10": [-0.43, 0.71, 6.8, 7.8, 8.6], "optB88-vdW": [-0.13, 0.89, 4.9, 6.2, 7.2], "RPBE": [0.23, 1.06, 3.1, 4.8, 6.0], "bonds_at_the_saddle": "C–H 1.54 Å", "log10_prefactor": 14.1}, {"step": "Rh(acac)(cod)* → Rh(acac)(cod)(g)", "rev-vdW-DF2": [2.69, 2.69, -8.6, -3.6, -0.1], "r²SCAN+rVV10": [3.38, 3.38, -16.0, -9.6, -5.2], "optB88-vdW": [2.74, 2.74, -9.2, -4.1, -0.5], "RPBE": [-0.5, 0.0, 13.0, 13.1, 13.1], "log10_prefactor": 20.0}], "BH3*": [{"step": "BH3* → BH2* + H*", "rev-vdW-DF2": [-0.12, 0.1, 13.0, 13.1, 13.1], "r²SCAN+rVV10": [-0.12, 0.12, 12.8, 13.0, 13.1], "optB88-vdW": [-0.13, 0.07, 13.0, 13.1, 13.1], "RPBE": [-0.17, 0.03, 13.0, 13.1, 13.1], "bonds_at_the_saddle": "B–H 1.95 Å", "log10_prefactor": 13.9}, {"step": "BH3* → BH3(g)", "rev-vdW-DF2": [2.69, 2.69, -12.1, -7.1, -3.6], "r²SCAN+rVV10": [3.05, 3.05, -15.9, -10.3, -6.3], "optB88-vdW": [2.44, 2.44, -9.5, -4.9, -1.8], "RPBE": [2.04, 2.04, -5.2, -1.4, 1.3], "log10_prefactor": 16.6}], "acac*": [{"step": "acac* → CH3C(O)CHC(CH2)O* + H*", "values": "as above"}], "cod*": [{"step": "cod* → cyclo[CH2CH2CHCHCH2CHCHCH]* + H*", "rev-vdW-DF2": [-0.63, 0.23, 11.5, 11.7, 11.9], "r²SCAN+rVV10": [-0.7, 0.22, 11.5, 11.7, 11.9], "optB88-vdW": [-0.54, 0.31, 10.6, 11.0, 11.3], "RPBE": [-0.46, 0.35, 10.1, 10.6, 11.0], "bonds_at_the_saddle": "C–H 1.33 Å", "log10_prefactor": 13.7}, {"step": "cod* → cod(g)", "rev-vdW-DF2": [2.06, 2.06, -3.5, 0.4, 3.1], "r²SCAN+rVV10": [2.57, 2.57, -9.0, -4.1, -0.8], "optB88-vdW": [1.95, 1.95, -2.3, 1.3, 3.9], "RPBE": [-0.06, 0.0, 13.0, 13.1, 13.1], "log10_prefactor": 18.5}]}, "the_precursor_alone": {"about": "One dose and purge of the precursor on the clean face at 400 °C, in rev-vdW-DF2's simulation.", "gases_given_off_less_taken_up_per_nm2": {"H2(g)": 11, "CO(g)": 3.3, "Rh(acac)(cod)(g)": -1.7}, "left_on_each_nm2": {"CCHCHC*": 2.9, "CCHCHCHC*": 1.4}, "one_of_its_routes": "Rh(acac)(cod)(g) → Rh(s) + CCHCHCHC* + 3/2 CCHCHC* + 2 CO(g) + 13/2 H2(g)", "steps": [{"step": "Rh(acac)(cod)(g) → Rh(acac)(cod)*", "values": "as above"}, {"step": "Rh(acac)(cod)* → Rh(cod)* + acac*", "values": "as above"}, {"step": "Rh(cod)* → Rh(cyclo[CH2CH2CHCHCH2CHCHCH])* + H*", "values": "as above"}, {"step": "Rh(cyclo[CH2CH2CHCHCH2CHCHCH])* → Rh* + cyclo[CH2CH2CHCHCH2CHCHCH]*", "values": "as above"}, {"step": "cyclo[CH2CH2CHCHCH2CHCHCH]* → cyclo[CH2CHCHCHCH2CHCHCH]* + H*", "values": "as above"}, {"step": "cyclo[CH2CHCHCHCH2CHCHCH]* → cyclo[CCHCH2CHCHCHCH2CH]* + H*", "values": "as above"}, {"step": "cyclo[CCHCH2CHCHCHCH2CH]* → cyclo[CCCH2CHCHCHCH2CH]* + H*", "values": "as above"}, {"step": "cyclo[CCCH2CHCHCHCH2CH]* → cyclo[CCCH2CHCHCCH2CH]* + H*", "values": "as above"}, {"step": "cyclo[CCCH2CHCHCCH2CH]* → cyclo[CCCH2CHCHCCHCH]* + H*", "values": "as above"}, {"step": "cyclo[CCCH2CHCHCCHCH]* → cyclo[CCCHCHCCHCHCH]* + H*", "values": "as above"}, {"step": "cyclo[CCCHCHCCHCHCH]* → CCHCHCHCCHCHC*", "values": "as above"}, {"step": "acac* → CH3C(O)CHC(CH2)O* + H*", "values": "as above"}, {"step": "CH3C(O)CHC(CH2)O* → CH2C(O)CHC(CH2)O* + H*", "values": "as above"}, {"step": "CH2C(O)CHC(CH2)O* → CH2C(O)CHC(CH)O* + H*", "values": "as above"}, {"step": "CH2C(O)CHC(CH)O* → CH2C(O)CHCO* + CH*", "values": "as above"}, {"step": "CCHCHCHCCHCHC* → CCHCHCHC* + CHCHC*", "rev-vdW-DF2": [0.22, 1.32, 0.3, 2.7, 4.4], "r²SCAN+rVV10": [0.16, 1.37, -0.3, 2.2, 4.0], "optB88-vdW": [0.2, 1.28, 0.7, 3.0, 4.7], "RPBE": [0.06, 1.23, 1.3, 3.5, 5.1], "bonds_at_the_saddle": "C–C 2.01 Å", "log10_prefactor": 14.3}, {"step": "CH2C(O)CHCO* → CH2C(CH)O* + CO*", "values": "as above"}, {"step": "CH2C(CH)O* → CH2C(C)O* + H*", "values": "as above"}, {"step": "CH2C(C)O* → CH2CO* + C*", "values": "as above"}, {"step": "CH2CO* → CHCO* + H*", "rev-vdW-DF2": [-0.17, 0.5, 9.6, 10.3, 10.8], "r²SCAN+rVV10": [-0.14, 0.56, 8.9, 9.7, 10.3], "optB88-vdW": [-0.12, 0.55, 9.0, 9.8, 10.4], "RPBE": [-0.26, 0.4, 10.6, 11.2, 11.6], "bonds_at_the_saddle": "C–H 1.54 Å", "log10_prefactor": 14.7}, {"step": "CHCO* → CO* + CH*", "rev-vdW-DF2": [-1.19, 0.24, 11.0, 11.4, 11.7], "r²SCAN+rVV10": [-1.33, 0.2, 11.4, 11.8, 12.0], "optB88-vdW": [-1.13, 0.32, 10.1, 10.7, 11.0], "RPBE": [-1.11, 0.31, 10.2, 10.8, 11.1], "bonds_at_the_saddle": "C–C 1.59 Å", "log10_prefactor": 13.5}, {"step": "CO* → CO(g)", "times": "2", "values": "as above"}, {"step": "2 CH* → C2H2*", "times": "1/2", "values": "as above"}, {"step": "C2H2* → CHC* + H*", "times": "1/2", "rev-vdW-DF2": [0.27, 0.97, 4.6, 6.2, 7.3], "r²SCAN+rVV10": [0.17, 0.93, 5.1, 6.6, 7.7], "optB88-vdW": [0.4, 1.09, 3.3, 5.1, 6.4], "RPBE": [0.39, 1.09, 3.3, 5.1, 6.4], "bonds_at_the_saddle": "C–H 1.61 Å", "log10_prefactor": 14.7}, {"step": "CHC* + CH* → CHCHC*", "times": "1/2", "rev-vdW-DF2": [0.07, 1.21, 0.1, 2.3, 3.9], "r²SCAN+rVV10": [0.16, 1.35, -1.4, 1.2, 2.9], "optB88-vdW": [0.0, 1.17, 0.5, 2.7, 4.2], "RPBE": [0.01, 1.19, 0.3, 2.5, 4.1], "bonds_at_the_saddle": "C–C 2.00 Å", "log10_prefactor": 13.0}, {"step": "CHCHC* + CH* → CHCHCHC*", "times": "1/2", "rev-vdW-DF2": [0.0, 0.92, 3.0, 4.7, 5.9], "r²SCAN+rVV10": [0.09, 1.05, 1.6, 3.6, 5.0], "optB88-vdW": [0.0, 0.94, 2.7, 4.5, 5.7], "RPBE": [0.01, 0.95, 2.7, 4.5, 5.7], "bonds_at_the_saddle": "C–C 1.94 Å", "log10_prefactor": 12.8}, {"step": "CHCHCHC* → CCHCHC* + H*", "times": "1/2", "values": "as above"}, {"step": "CHCHC* + C* → CCHCHC*", "rev-vdW-DF2": [-0.54, 0.99, 2.3, 4.2, 5.5], "r²SCAN+rVV10": [-0.39, 1.15, 0.7, 2.8, 4.3], "optB88-vdW": [-0.56, 1.0, 2.2, 4.1, 5.4], "RPBE": [-0.59, 0.99, 2.4, 4.2, 5.5], "bonds_at_the_saddle": "C–C 2.08 Å", "log10_prefactor": 12.9}, {"step": "2 H* → H2*, with no saddle by assumption", "times": "13/2", "values": "as above"}, {"step": "H2* → H2(g)", "times": "13/2", "values": "as above"}, {"step": "Rh* → Rh(s)", "values": "as above"}]}, "by_thermodynamics": {"about": "Each reactant's most favourable overall reaction by itself or with the film, whatever its rate, among the calculated solids and this network's gases, by rev-vdW-DF2's free energy at 300 °C.", "Rh(acac)(cod)": {"reaction": "Rh(acac)(cod)(g) → Rh(s) + 29/4 C(s) + CO2(g) + 19/4 CH4(g)", "electronic energy, and free energy at 200, 300 and 400 °C with each gas at 1 bar, in eV": {"rev-vdW-DF2": [-4.42, -7.87, -8.51, -9.13], "r²SCAN+rVV10": [-4.42, -7.87, -8.51, -9.14], "optB88-vdW": [-4.48, -7.93, -8.57, -9.19], "RPBE": [-4.36, -7.81, -8.45, -9.07]}, "agreement": "The functionals agree on the sign at 300 °C, where they differ by up to 0.12 eV, or 1% of its mean size."}, "B2H6": {"reaction": "14/3 Rh(s) + B2H6(g) → 2/3 Rh7B3(s) + 3 H2(g)", "electronic energy, and free energy at 200, 300 and 400 °C with each gas at 1 bar, in eV": {"rev-vdW-DF2": [-1.69, -3.19, -3.42, -3.66], "r²SCAN+rVV10": [-1.69, -3.18, -3.42, -3.66], "optB88-vdW": [-1.39, -2.88, -3.12, -3.36], "RPBE": [-1.43, -2.92, -3.15, -3.4]}, "agreement": "The functionals agree on the sign at 300 °C, where they differ by up to 0.30 eV, or 9% of its mean size."}}, "decomposition_in_the_gas": {"method": "Single points in Gaussian bases in our DFT code, on PBE0-D3(BJ) structures, for the single steps that a search with the learned potential OrbMol-v2 found likeliest. Saddles have transition-state theory's rates, and bonds that break without one a ceiling, from rejoining at every collision. The rates are for 10 Pa of the vapour in 100 Pa of N2, and are forward ones alone, so less is lost where the products rejoin. Surfaces, chains and routes of several steps aren't counted, and can be far faster. Against 5 measured rates of silanes' and aluminium alkyls' eliminations at high pressure, the rates were off by a mean factor of 18.1 in ωB97M-V, 19.8 in PBE0-D3(BJ) and 86.0 in r²SCAN-D4. As free-energy barriers, in ωB97M-V, 8 differences between them of over 0.2 eV (0.68 on average) were 29% off, and 100% had the right sign. So ωB97M-V missed our pass mark (tenfold, with differences under 50% off and 85% right in sign). No transition metal's rate was checked, nor the slowing at low pressure. These rates aren't in the simulation.", "Rh(acac)(cod)": {"fastest_at_400_°C": "Rh(acac)(cod) → Rh(CH3)(cod) + CH3C(O)CHCO", "doubts": ["A cyclic diene can pass its hydrogens to the metal and on to another ligand, or lose them as H2, in several steps, which the total lacks."], "log10 of a ceiling on the calculated channels' forward rate per second at 200, 300 and 400 °C": {"ωB97M-V": [-12.1, -6.2, -2.0], "PBE0-D3(BJ)": [-12.2, -6.2, -2.1], "r²SCAN-D4": [-12.0, -6.1, -1.9], "ωB97M(2)": [-13.1, -7.0, -2.7], "CCSD(T)": [-12.6, -6.6, -2.4]}}, "B2H6": {"fastest_at_400_°C": "BH3 → BH + H2", "doubts": ["These are the rates of the route through single BH3 alone, and neither the vapour's rate nor a ceiling on it: at 300 °C it's mostly oligomers, which may decompose far faster by themselves.", "The splitting of B2H6 isn't counted as decomposition. In ωB97M-V, under 0.1% of the formula units in 10 Pa are single BH3 at 100 °C, and 12.3% at 400 °C. The total lacks their reactions with each other, and the oligomers' own channels."], "log10 of the calculated channels' forward rate per second at 200, 300 and 400 °C": {"ωB97M-V": [-31.9, -23.5, -17.6], "PBE0-D3(BJ)": [-34.6, -25.7, -19.4], "r²SCAN-D4": [-33.9, -25.1, -19.0], "ωB97M(2)": [-32.9, -24.3, -18.2], "CCSD(T)": [-30.6, -22.4, -16.6]}}}}, "simulated_growth": {"about": "Simulated every 25 °C. Growth is the metal's atoms a nm² in the last cycle, and counts from 0.15. It's unlimited, as in chemical vapour deposition, if it's over 30 or if a dose of the precursor by itself still deposits over a quarter as much after 200 to 1,900 s of it, on the shared steps, which lack any traps or routes that this cycle's add. That deposit may then still be changing, by tenfold or more. What one reactant deposits otherwise is named at about that share, and etching is a net loss of the metal. Such rates assume an endless supply of gas. Self-limited growth needn't be saturated, since the cycle may clear the residues that stop a reactant by itself. A window is where growth is self-limited, the metal's share of the deposit is within 9 at.% of the film's, the precursor doesn't go on depositing with its residues, and no foreign solid is named. One is named only if it's favoured at the end of every dose (in unlimited growth, of the precursor's), among the elements and the incomplete set of compounds, nearly all binary, that were calculated. The face also has to hold over one atom a nm² of each of its foreign elements, even if only in whole ligands, so a solid may be favoured within a window too. Of several, the one that gains most for each of its atoms is named, though another may be more stable. All four functionals put every checked deposition from a halide, a carbonyl or RuO4 too far uphill, by about half of its enthalpy's mean size, so a lack of growth, or etching, may be false even where they agree.", "doubt": "The precursor's carbon has no sink in the model's main runs, so any that stays shuts the face, and limits the growth by assumption. A lack of deposition by the precursor alone, or a window's upper end, is therefore no sign that it's stable. In the other limit, if its carbon can also become graphite with no barrier, which may be too easy, the precursor alone first goes on depositing at 375 °C in rev-vdW-DF2. Only bare C atoms and chains become graphite, so any other fragments can jam the face, and delay that by over 100 K. Near or below the simulated amounts of B*, DFT's layers rebuild the face or react, so their saturation is unsure, and a real face may go on reacting.", "rev-vdW-DF2": {"outcomes": {"50 to 100 °C": "no growth of Rh, with solid B13C2 favoured", "125 to 650 °C": "no growth of Rh, with solid B favoured"}, "°C": [100, 150, 200, 250, 300, 350, 400], "Rh in a cycle": [0, 0, 0, 0, 0, 0, 0], "Rh from the precursor alone, with no sink for its carbon": [0, 0, 0, 0, 0, 0, 0], "Rh from the precursor alone, if its residues can form solids, and its carbon graphite, with no barrier": [0, 0, 0, 0, 0, 0, 2.6], "C left in broken ligands by its first dose": [12, 18, 19, 18, 18, 18, 18], "at_400_°C_where_the_cycles_give_no_growth": {"left_on_each_nm2": {"B*": 25, "CCHCHC*": 4.0, "CCHCHCHC*": 0.42}}}, "r²SCAN+rVV10": {"outcomes": {"50 to 100 °C": "no growth of Rh, with solid B13C2 favoured", "125 to 650 °C": "no growth of Rh, with solid B favoured"}, "°C": [100, 150, 200, 250, 300, 350, 400], "Rh in a cycle": [0, 0, 0, 0, 0, 0, 0], "Rh from the precursor alone, with no sink for its carbon": [0, 0, 0, 0, 0, 0, 0], "Rh from the precursor alone, if its residues can form solids, and its carbon graphite, with no barrier": [0.0059, 0, 0, 0, 0, 0, 2.4], "C left in broken ligands by its first dose": [17, 18, 18, 18, 18, 18, 18], "at_400_°C_where_the_cycles_give_no_growth": {"left_on_each_nm2": {"B*": 25, "CCHCHC*": 3.2, "CCHCHCHC*": 1.1}}}, "optB88-vdW": {"outcomes": {"50 to 75 °C": "no growth of Rh, with solid B13C2 favoured", "100 to 650 °C": "no growth of Rh, with solid B favoured"}, "°C": [100, 150, 200, 250, 300, 350, 400], "Rh in a cycle": [0, 0, 0, 0, 0, 0, 0], "Rh from the precursor alone, with no sink for its carbon": [0.018, 0, 0, 0, 0, 0, 0], "Rh from the precursor alone, if its residues can form solids, and its carbon graphite, with no barrier": [0.021, 0, 0, 0, 0, 0, 0], "C left in broken ligands by its first dose": [14, 17, 22, 21, 20, 20, 19], "at_400_°C_where_the_cycles_give_no_growth": {"left_on_each_nm2": {"B*": 25, "CCHCHC*": 3.0, "CCHCHCHC*": 1.1, "CCHCHCHCCHCHC*": 0.14}}}, "RPBE": {"outcomes": {"50 to 650 °C": "no growth of Rh, with solid B favoured"}, "°C": [100, 150, 200, 250, 300, 350, 400], "Rh in a cycle": [0, 0, 0, 0, 0, 0, 0], "Rh from the precursor alone, with no sink for its carbon": [0, 0, 0, 0, 0, 0, 0], "Rh from the precursor alone, if its residues can form solids, and its carbon graphite, with no barrier": [0, 0, 0, 0, 0, 0, 0], "C left in broken ligands by its first dose": [0, 0, 0, 0, 0, 0, 0], "at_400_°C_where_the_cycles_give_no_growth": {"left_on_each_nm2": {"B*": 25}, "most_limiting_step": "Rh(acac)(cod)* → Rh(cod)* + acac*, in the dose and purge of Rh(acac)(cod). Its barrier on the bare face is 0.08 eV. Made ten times faster both ways, it raises the growth a few cycles later from 1.2e-06 to 2.1e-06, the most of 34 tried that pile up no residue. Over the last 20 of 200 more cycles the mean growth is 2.3e-06 with that haste, and 1.2e-06 without."}}, "rev-vdW-DF2, if every adsorbate crowds every other": {"50 to 225 °C": "no growth of Rh, with solid RhB favoured", "250 °C": "no growth of Rh, with solid B favoured", "275 to 550 °C": "no growth of Rh, with solid C favoured", "575 to 625 °C": "no growth of Rh, with solid B13C2 favoured", "650 °C": "no growth of Rh, with solid C favoured"}}, "one_simulated_cycle": {"about": "Cycle 100 of rev-vdW-DF2's simulation at 400 °C, on each nm². Only the largest amounts are given.", "doses": [{"dose": "Rh(acac)(cod)", "gases_given_off_less_taken_up": {}, "left_after_its_purge": {"B*": 25, "CCHCHC*": 4.0, "CCHCHCHC*": 0.43}}, {"dose": "B2H6", "gases_given_off_less_taken_up": {}, "left_after_its_purge": {"B*": 25, "CCHCHC*": 4.0, "CCHCHCHC*": 0.42}}]}, "simulated_window_up_to_400_°C": {"rev-vdW-DF2": "none", "r²SCAN+rVV10": "none", "optB88-vdW": "none", "RPBE": "none", "agreement": "No functional has one.", "rev-vdW-DF2, if every adsorbate crowds every other": "none"}}